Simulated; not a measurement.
{"formula": "Hf3Cu5", "space_group": "P4/mmm", "property": "electric field gradients and quadrupole couplings", "method": {"name": "r²SCAN", "program": "dft", "known_error": "In our tests on 74 crystals, none a known magnet or with a U, 83 quadrupole couplings lay typically 10% from the measured ones, but small ones can be far off, and in four salts with nearly degenerate d orbitals Fe's Mössbauer splittings were mostly 1.6 to 3 times too large."}, "notes": ["The gradients are for atoms at rest. Vzz is the tensor's principal value of largest size. A coupling is the size of eQVzz/h, for the isotope's tabulated quadrupole moment Q (Stone, IAEA, INDC(NDS)-0833, 2021). A site's number counts its element's sites in the structure's order.", "Spin–orbit coupling is left out, which can move the gradients at and beside Hf. In our tests it moved some heavy elements' by next to nothing, and Bi's in Bi₂Se₃ by over half.", "The gradients are those of the magnetic state, whose order, uneven filling of the orbitals or slight distortion can give a site a gradient or an asymmetry that the structure's symmetry forbids. Where it makes a site's atoms differ, the largest is given. An NQR line leaves out the hyperfine field of that order, which would split it."], "caution": "Some of these results are doubtful; see the notes after them.", "values": {"sites": {"Hf1": {"Vzz_1e21_V_per_m2": 9.11, "asymmetry": 0.0, "isotope": "177Hf", "quadrupole_coupling_size_MHz": 742, "highest_NQR_line_MHz": 159}, "Hf2": {"Vzz_1e21_V_per_m2": 5.89, "asymmetry": 0.0, "isotope": "177Hf", "quadrupole_coupling_size_MHz": 480, "highest_NQR_line_MHz": 103}, "Cu1": {"Vzz_1e21_V_per_m2": 0.4, "asymmetry": 0.0, "Vzz_axis": "along c", "isotope": "63Cu", "quadrupole_coupling_size_MHz": 2.12, "highest_NQR_line_MHz": 1.06}, "Cu2": {"Vzz_1e21_V_per_m2": 0.93, "asymmetry": 0.0, "Vzz_axis": "along c (towards a neighbouring Hf)", "isotope": "63Cu", "quadrupole_coupling_size_MHz": 4.97, "highest_NQR_line_MHz": 2.48}, "Cu3": {"Vzz_1e21_V_per_m2": 2.0, "asymmetry": 0.0, "Vzz_axis": "along c (towards a neighbouring Hf)", "isotope": "63Cu", "quadrupole_coupling_size_MHz": 10.6, "highest_NQR_line_MHz": 5.32}}}, "structure": {"cell": {"a": 3.235, "c": 11.702}, "sites": [["Hf", "1a", 0, 0, 0], ["Hf", "2h", 0.5, 0.5, 0.3634], ["Cu", "1b", 0, 0, 0.5], ["Cu", "2g", 0, 0, 0.232], ["Cu", "2h", 0.5, 0.5, 0.129]], "relaxed_in": "r²SCAN", "starting_structure": "a calculated one from the Alexandria database"}, "ground_state": {"method": "r²SCAN", "program": "dft", "energy_above_hull_meV_per_atom": 60, "magnetic_order": "antiferromagnetic", "kind_of_order_is_decided_in_this_method": false}, "notes_on_the_results": {"notes": ["At Cu1, a coarser mesh of k-points changes the gradient by 5%.", "By Löwdin's projections, Cu1's d orbitals hold 9.64 electrons, and dxy + dx²−y² − (dxz + dyz)/2 − dz² is −0.02, with z along the axis of Vzz; Cu2's d orbitals hold 9.66 electrons, and dxy + dx²−y² − (dxz + dyz)/2 − dz² is +0.05, with z along the axis of Vzz; Cu3's d orbitals hold 9.66 electrons, and dxy + dx²−y² − (dxz + dyz)/2 − dz² is +0.04, with z along the axis of Vzz. These counts move charge from anions to cations, so they compare only between sites with like neighbours, and to about 0.03 electron. A positive imbalance makes Vzz more positive, but uneven p orbitals, which aren't counted, often outweigh it.", "At Hf1 and Hf2, a coarser mesh of k-points may change the gradient by up to a quarter, or by 0.04 × 10²¹ V/m² where it is small.", "The remaining notes are on the crystal's structure and ground state.", "The magnetic order is undecided, since the lowest states are too close to rank with confidence. DFT often gives a metal weak moments that the real one lacks, so this one's may not be real."]}, "run_times": {"this_property": ["r²SCAN single point with electric field gradients, 2 runs (16 atoms, spin-polarised): 65 s (484 k-points) and 82 s (784 k-points) on 16 vCPUs (Intel Xeon).", "r²SCAN single point (16 atoms, 484 k-points, spin-polarised): 97 s on 16 vCPUs (Intel Xeon).", "Together these used 65 vCPU-minutes."]}}